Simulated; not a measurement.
{"formula": "Ba3AgSi2O8", "space_group": "C2/m", "property": "electric field gradients and quadrupole couplings", "method": {"name": "r²SCAN", "program": "dft", "known_error": "In our tests on 74 crystals, none a known magnet or with a U, 83 quadrupole couplings lay typically 10% from the measured ones, but small ones can be far off, and in four salts with nearly degenerate d orbitals Fe's Mössbauer splittings were mostly 1.6 to 3 times too large."}, "notes": ["The gradients are for atoms at rest. Vzz is the tensor's principal value of largest size. A coupling is the size of eQVzz/h, for the isotope's tabulated quadrupole moment Q (Stone, IAEA, INDC(NDS)-0833, 2021). A site's number counts its element's sites in the structure's order.", "The gradients are those of the magnetic state, whose order, uneven filling of the orbitals or slight distortion can give a site a gradient or an asymmetry that the structure's symmetry forbids. Where it makes a site's atoms differ, the largest is given. An NQR line leaves out the hyperfine field of that order, which would split it.", "The remaining notes are on the crystal's structure and ground state.", "r²SCAN can choose the wrong magnetic order, or give one to a crystal that really has none."], "caution": "The crystal's structure or ground state is in some doubt; see the notes after the results.", "structure": {"cell": {"a": 9.765, "b": 5.83, "c": 7.423, "beta": 93.25}, "sites": [["Ag", "2a", 0, 0, 0], ["Ba", "2c", 0, 0, 0.5], ["Ba", "4i", 0.3389, 0, 0.8323], ["Si", "4i", 0.3257, 0, 0.2794], ["O", "4i", 0.162, 0, 0.205], ["O", "4i", 0.3289, 0, 0.4956], ["O", "8j", 0.1015, 0.2727, 0.803]], "relaxed_in": "r²SCAN", "starting_structure": "a calculated one from the Alexandria database"}, "values": {"sites": {"Ag": {"Vzz_1e21_V_per_m2": 12.6, "asymmetry": 0.19}, "Ba1": {"Vzz_1e21_V_per_m2": -14.0, "asymmetry": 0.19, "isotope": "137Ba", "quadrupole_coupling_size_MHz": 79.8, "highest_NQR_line_MHz": 40.1}, "Ba2": {"Vzz_1e21_V_per_m2": -2.17, "asymmetry": 0.15, "isotope": "137Ba", "quadrupole_coupling_size_MHz": 12.4, "highest_NQR_line_MHz": 6.22}, "Si": {"Vzz_1e21_V_per_m2": -2.37, "asymmetry": 0.73}, "O1": {"Vzz_1e21_V_per_m2": 8.88, "asymmetry": 0.14, "Vzz_axis": "at 26° to its shortest bond (to Si)", "isotope": "17O", "quadrupole_coupling_size_MHz": 5.5, "highest_NQR_line_MHz": 1.64}, "O2": {"Vzz_1e21_V_per_m2": 2.89, "asymmetry": 0.57, "Vzz_axis": "towards a neighbouring Si", "isotope": "17O", "quadrupole_coupling_size_MHz": 1.79, "highest_NQR_line_MHz": 0.508}, "O3": {"Vzz_1e21_V_per_m2": 5.51, "asymmetry": 0.1, "Vzz_axis": "at 13° to its shortest bond (to Si)", "isotope": "17O", "quadrupole_coupling_size_MHz": 3.41, "highest_NQR_line_MHz": 1.02}}}, "ground_state": {"method": "r²SCAN", "program": "dft", "energy_above_hull_meV_per_atom": 65, "magnetic_order": "antiferromagnetic"}, "notes_on_the_results": {"notes": ["By Löwdin's projections, O1's p orbital along the axis of Vzz holds 1.57 electrons, and the two across it 1.76 each on average; O2's p orbital along the axis of Vzz holds 1.63 electrons, and the two across it 1.73 each on average; O3's p orbital along the axis of Vzz holds 1.63 electrons, and the two across it 1.74 each on average. These counts move charge from anions to cations, so they compare only between sites with like neighbours, and to about 0.03 electron. In our tests an imbalance of under 0.2 electron followed the gradient poorly.", "The remaining notes are on the crystal's structure and ground state.", "The crystal's relaxation began in space group P-3m1 with 14 atoms in the primitive cell, and didn't keep that symmetry.", "Without a U, the gap in r²SCAN of a compound with moments on an open d shell can be several times too narrow."]}, "run_times": {"this_property": ["r²SCAN single point with electric field gradients (28 atoms, 96 k-points, spin-polarised): 44 s on 16 vCPUs (AMD EPYC).", "r²SCAN single point (28 atoms, 96 k-points, spin-polarised): 54 s on 16 vCPUs (AMD EPYC).", "Together these used 26 vCPU-minutes."]}}